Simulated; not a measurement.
{"formula": "La2HgS4", "space_group": "C2/m", "property": "relaxed structure and formation energy", "method": {"name": "r²SCAN+rVV10", "program": "dft"}, "notes": ["A learned potential took the relaxation's first steps, and DFT finished it. No distortion of lower symmetry was looked for, except any that an order of spins or orbitals brings, so the crystal may be unstable against one.", "The values with spin–orbit coupling rest on a further run, with no atom moved. All the others leave it out.", "The hull is built from a list of measured and predicted phases of these elements, in the same method. Most of those were relaxed by a learned potential and then loosely by DFT, which in a few left the potential's cell as it was.", "A label such as La1 counts that element's sites, in the structure's order.", "Our list of phases has no other structure of this formula, so none was compared.", "The gap in r²SCAN+rVV10 is typically 20 to 30% too narrow, by our tests."], "structure": {"cell": {"a": 16.833, "b": 4.456, "c": 12.308, "beta": 120.86}, "sites": [["La", "4i", 0.1215, 0, 0.4545], ["La", "4i", 0.3345, 0, 0.2007], ["Hg", "4i", 0.3797, 0, 0.8313], ["S", "4i", 0.0776, 0, 0.6494], ["S", "4i", 0.263, 0, 0.379], ["S", "4i", 0.3006, 0, 0.9407], ["S", "4i", 0.4647, 0, 0.7311]], "relaxed_in": "r²SCAN+rVV10", "before_relaxation": {"source": "a calculated one from the Alexandria database", "space_group": "C2/m", "cell": {"a": 16.863, "b": 4.517, "c": 12.33, "beta": 119.93}, "sites": [["La", "4i", 0.1215, 0, 0.4553], ["La", "4i", 0.3365, 0, 0.2033], ["Hg", "4i", 0.3769, 0, 0.8286], ["S", "4i", 0.0773, 0, 0.6502], ["S", "4i", 0.2664, 0, 0.3831], ["S", "4i", 0.2955, 0, 0.938], ["S", "4i", 0.4628, 0, 0.7264]]}}, "values": {"formation_energy_eV_per_atom": -1.842, "energy_above_hull_meV_per_atom": 40, "cohesive_energy_eV_per_atom": 4.91, "band_gap_eV": 2.44, "gap_is_direct": true, "least_direct_gap_eV": 2.44, "density_g_per_cm3": 5.08, "volume_Å3_per_atom": 28.3, "magnetic_order": "none", "formation_energy_with_spin_orbit_eV_per_atom": -1.847, "band_gap_with_spin_orbit_eV": 2.45, "least_direct_gap_with_spin_orbit_eV": 2.45, "dimensions_of_bonding": 3, "is_polar": false, "nearest_neighbours_Å": {"Hg–S": 2.32, "La–S": 2.78}, "neighbours": {"La1 and La2": "7 S at 2.78 to 3.04 Å", "Hg": "2 S at 2.32 and 2.33 Å (177° apart) [2 more S at 3.33 Å]", "S1": "4 La (2 at 2.78, 1 at 2.85 and 1 at 2.91 Å)", "S2": "4 La (1 at 2.97, 2 at 2.98 and 1 at 3.00 Å)", "S3 and S4": "1 Hg at 2.32 to 2.33 Å and 3 La at 2.95 to 3.04 Å"}, "lowest_mixture_of_other_formulas": [{"formula": "La2S3", "space_group": "Pnma", "share_of_atoms": 0.714, "formation_energy_eV_per_atom": -2.538, "structure_is_from": "the Materials Project"}, {"formula": "HgS", "space_group": "P3_221", "share_of_atoms": 0.286, "formation_energy_eV_per_atom": -0.242, "structure_is_from": "the Materials Project"}], "energy_above_that_mixture_meV_per_atom": 40}, "notes_on_the_results": {"notes": ["Through its 7 S, La1 shares edges with 9 La, and a corner with 1 La. Through its 7 S, La2 shares edges with 8 La, and a corner with 1 La. That count leaves out Hg.", "The formation energy is relative to double hcp La, solid Hg and orthorhombic S₈.", "The relaxed crystal is itself among the listed phases, one from Alexandria.", "No moments survive from a start with parallel spins.", "The band gap is direct, at Γ."], "on_the_method": {"known_error": "On compounds with a large volume per atom in our tests, it missed measured formation enthalpies by 0.06 eV per atom and volumes by 1.7% on average. Its competing phases and elements may have used any of our builds. Put on one zero, their energies agreed within 0.13 meV per atom in nine of ten, but about one magnetic run in fifty ended in another state."}}, "run_times": {"relaxation_and_ground_state": ["The learned potential PET-MAD, first guess at the structure, which DFT may not use (14 atoms): 12 s on 4 vCPUs (AMD EPYC).", "r²SCAN+rVV10 single point, 2 runs (14 atoms): 11 s (30 k-points, spin-polarised) and 30 s (108 k-points) on 16 vCPUs (Intel Xeon).", "r²SCAN+rVV10 single point (14 atoms, 24 k-points): 13 s on 4 vCPUs (Intel Xeon).", "r²SCAN+rVV10 relaxation (14 atoms, 30 k-points, 6 steps): 8 s on 16 vCPUs (AMD EPYC).", "r²SCAN+rVV10 single point with band energies, 2 runs (14 atoms, 30 k-points): 5 s (bands at 21 k-points) and 22 s (bands at 63 k-points) on 16 vCPUs.", "r²SCAN+rVV10+SOC single point with band energies (14 atoms, 24 k-points, bands at 12 k-points): 14 s on 16 vCPUs (AMD EPYC).", "Together these used 26 vCPU-minutes."]}}